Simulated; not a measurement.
{"formula": "Hg3MoF6", "space_group": "C2/m", "property": "relaxed structure and formation energy", "method": {"name": "r²SCAN+U+rVV10 (U = 2.7 eV on Mo)", "program": "dft", "known_error": "On oxides and halides with a U in our tests, it missed measured formation enthalpies by 0.03 eV per atom and volumes by 2% on average; but in 131 F-rich crystals, r²SCAN+rVV10, mostly without a U, made every volume smaller than the measured one, by 6% on average. Its competing phases and elements may have used any of our builds. Put on one zero, their energies agreed within 0.13 meV per atom in nine of ten, but about one magnetic run in fifty ended in another state."}, "notes": ["A learned potential took the relaxation's first steps, and DFT finished it. No distortion of lower symmetry was looked for, except any that an order of spins or orbitals brings, so the crystal may be unstable against one.", "The values with spin–orbit coupling rest on a further run, with no atom moved and the spins started along c. All the others leave it out.", "The hull is built from a list of measured and predicted phases of these elements, in the same method. Most of those were relaxed by a learned potential and then loosely by DFT, which in a few left the potential's cell as it was.", "The energies of the metals with a U, and of O₂, F₂ and Cl₂, each have a shift that is fitted to measured formation enthalpies.", "In our tests on fluorides of Cr and Co, the method favoured the metal's higher valence by about 0.2 eV per metal atom, which bears on the energy above the hull.", "The states at the Fermi level are averaged over about 0.1 eV.", "A label such as Hg1 counts that element's sites, in the structure's order.", "The formation energy is relative to solid Hg, Mo's fitted energy and F₂'s fitted energy.", "r²SCAN+U+rVV10 can choose the wrong magnetic order, or give one to a crystal that really has none.", "A U can give moments to a compound with one d electron that really has none, as it does the metal SrVO₃, and VO₂, whose ions really pair.", "With a U, an order of the d orbitals can distort a crystal far more than it really does."], "caution": "Some of these results are doubtful; see the notes after them.", "values": {"formation_energy_eV_per_atom": -1.886, "energy_above_hull_meV_per_atom": 49, "band_gap_eV": 0.0, "states_at_fermi_level_per_eV_per_atom": 0.08, "unenhanced_sommerfeld_coefficient_mJ_per_K2_per_mol_of_atoms": 0.19, "density_g_per_cm3": 8.29, "volume_Å3_per_atom": 16.27, "magnetic_order": "ferromagnetic", "kind_of_order_is_decided_in_this_method": false, "net_moment_μB_per_formula_unit": 1.0, "formation_energy_with_spin_orbit_eV_per_atom": -1.884, "band_gap_with_spin_orbit_eV": 0.0, "states_at_fermi_level_with_spin_orbit_per_eV_per_atom": 0.08, "dimensions_of_bonding": 2, "is_polar": false, "nearest_neighbours_Å": {"Mo–F": 1.86, "Hg–Hg": 2.87}, "neighbours": {"Hg1": "6 Hg (2 at 2.87 and 4 at 2.94 Å)", "Hg2": "6 Hg at 2.87 to 2.94 Å", "Mo": "6 F (2 at 1.86 and 4 at 1.91 Å) [MoF₆ octahedron]", "F1": "1 Mo at 1.86 Å", "F2": "1 Mo at 1.91 Å"}, "lowest_mixture_of_other_formulas": [{"formula": "HgF", "space_group": "I4/mmm", "share_of_atoms": 0.6, "formation_energy_eV_per_atom": -1.363, "structure_is_from": "the Materials Project"}, {"formula": "MoF3", "space_group": "R-3c", "share_of_atoms": 0.4, "formation_energy_eV_per_atom": -2.793, "structure_is_from": "the Materials Project"}], "energy_above_that_mixture_meV_per_atom": 49}, "structure": {"cell": {"a": 5.101, "b": 8.652, "c": 7.566, "beta": 103.04}, "sites": [["Hg", "2a", 0, 0, 0], ["Hg", "4g", 0, 0.3321, 0], ["Mo", "2d", 0, 0.5, 0.5], ["F", "4i", 0.2481, 0, 0.6438], ["F", "8j", 0.1921, 0.3466, 0.6597]], "relaxed_in": "r²SCAN+U+rVV10 (U = 2.7 eV on Mo)", "before_relaxation": {"source": "a calculated one from the Alexandria database", "space_group": "P-31m", "cell": {"a": 5.31, "c": 7.569}, "sites": [["Hg", "1a", 0, 0, 0], ["Hg", "2c", "1/3", "2/3", 0], ["Mo", "1b", 0, 0, 0.5], ["F", "6k", 0.2967, 0, 0.3527]]}}, "notes_on_the_results": {"notes": ["The crystal's relaxation moved far from the starting structure.", "The crystal's relaxation began in space group P-31m with 10 atoms in the primitive cell, and didn't keep that symmetry.", "The strongest bonds, judged by their lengths, form layers and separate MoF₆ groups, and the shortest contact between those is F–F at 2.94 Å. That joins two of one kind of part, and not parts of different kinds.", "No other structure of this formula was found to lie lower.", "The magnetic order is undecided, since an opposed order that is relaxed from the starting structure is too close to parallel spins to rank.", "A state with opposed spins, in a cell of another shape, lies about as low, and the real crystal may be in it.", "Occupations of the d shells' natural orbitals, out of 1 for each spin, with U = 2.7 eV on Mo: Mo, majority 0.96, 0.34, 0.33, 0.29, 0.28 and minority 0.32 × 2, 0.26, 0.25, 0.20.", "The electrons with a U may settle in several states, and this is the lowest that a search found in this cell. The orbitals with a U have less symmetry than the starting structure, and the atoms were free to follow.", "The crystal comes out as a metal with its U, which suits insulators: a U favours moments, and an order of charges or orbitals that would open a gap can be missed."]}, "run_times": {"relaxation_and_ground_state": ["The learned potential PET-MAD, first guess at the structure, which DFT may not use (10 atoms): 9 s on 4 vCPUs (AMD EPYC).", "r²SCAN+U+rVV10 single point, 9 runs (10 atoms): from 7 s (30 k-points, spin-polarised, light settings) to 19 s (63 k-points, spin-polarised) on 4 vCPUs, summing to 1.9 min.", "r²SCAN+U+rVV10 single point, 14 runs (spin-polarised, light settings): from 4 s (10 atoms, 245 k-points) to 29 s (20 atoms, 96 k-points) on 16 vCPUs, summing to 3.5 min.", "r²SCAN+U+rVV10 search for the lowest filling of the orbitals, 3 runs (10 atoms, 18 k-points, spin-polarised, light settings): 20 s to 3.9 min each on 4 vCPUs, summing to 6.9 min.", "r²SCAN+U+rVV10 relaxation, 8 runs (spin-polarised): from 21 s (10 atoms, 245 k-points, 9 steps) to 2.9 min (20 atoms, 140 k-points, 13 steps) on 16 vCPUs, summing to 13 min.", "r²SCAN+U+rVV10 relaxation, unconverged (20 atoms, 96 k-points, spin-polarised, 30 steps): 7.7 min on 16 vCPUs (Intel Xeon).", "r²SCAN+U+rVV10 single point with band energies (10 atoms, 540 k-points, bands at 401 k-points, spin-polarised): 87 s on 16 vCPUs (Intel Xeon).", "r²SCAN+U+rVV10 single point with density of states (10 atoms, 135 k-points, 1,080-point k-mesh for the density of states, spin-polarised): 17 s on 16 vCPUs (Intel Xeon).", "r²SCAN+U+rVV10+SOC single point with density of states (10 atoms, 135 k-points, 1,080-point k-mesh for the density of states): 35 s on 16 vCPUs (AMD EPYC).", "Together these used 7.7 vCPU-hours."]}}